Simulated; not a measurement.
{"formula": "FeS", "space_group": "Cmme", "property": "relaxed structure and formation energy", "method": {"name": "r²SCAN+rVV10", "program": "dft", "known_error": "On layered crystals in our tests, it missed measured formation enthalpies by 0.08 eV per atom and volumes by 1.9% on average. Its competing phases and elements may have used any of our builds. Put on one zero, their energies agreed within 0.13 meV per atom in nine of ten, but about one magnetic run in fifty ended in another state."}, "notes": ["A learned potential took the relaxation's first steps, and DFT finished it. No distortion of lower symmetry was looked for, except any that an order of spins or orbitals brings, so the crystal may be unstable against one.", "The hull is built from a list of measured and predicted phases of these elements, in the same method. Most of those were relaxed by a learned potential and then loosely by DFT, which in a few left the potential's cell as it was.", "In our tests the cohesive energies of 22 transition metals missed by 0.4 eV per atom on average, and a compound carries its elements' errors in proportion.", "Its gap is called direct or indirect in the zone of the magnetic cell, which is twice as large as the crystal's primitive cell and folds its bands.", "In square sheets of Fe in tetrahedra, r²SCAN gives moments that are too large, and often a gap. Real crystals with such sheets are mostly metals, with smaller moments or, as in FeSe and LiFeAs, no magnetic order.", "r²SCAN+rVV10 can choose the wrong magnetic order, or give one to a crystal that really has none."], "caution": "Some of these results are doubtful; see the notes after them.", "structure": {"cell": {"a": 5.303, "b": 5.51, "c": 5.025}, "sites": [["Fe", "4a", 0.25, 0, 0], ["S", "4g", 0, 0.25, 0.2506]], "relaxed_in": "r²SCAN+rVV10", "before_relaxation": {"source": "a calculated one from the Open Quantum Materials Database", "space_group": "Cmce", "cell": {"a": 5.067, "b": 5.068, "c": 11.678}, "sites": [["Fe", "8e", 0.25, 0.1308, 0.25], ["S", "8f", 0, 0.1193, 0.6455]]}}, "values": {"formation_energy_eV_per_atom": -0.532, "energy_above_hull_meV_per_atom": 0, "cohesive_energy_eV_per_atom": 4.53, "band_gap_eV": 0.55, "gap_is_direct": false, "least_direct_gap_eV": 0.69, "density_g_per_cm3": 3.98, "volume_Å3_per_atom": 18.35, "magnetic_order": "antiferromagnetic", "kind_of_order_is_decided_in_this_method": true, "net_moment_μB_per_formula_unit": 0.0, "dimensions_of_bonding": 2, "is_polar": false, "nearest_neighbours_Å": {"Fe–S": 2.29}, "neighbours": {"Fe": "4 S at 2.29 Å and 4 Fe (2 at 2.65 and 2 at 2.76 Å) [FeS₄ tetrahedron, angles 106 to 113°]", "S": "4 Fe at 2.29 Å"}, "lowest_mixture_of_other_formulas": [{"formula": "Fe9S8", "space_group": "Fm-3m", "share_of_atoms": 0.708, "formation_energy_eV_per_atom": -0.478, "structure_is_by_analogy": true}, {"formula": "Fe3S4", "space_group": "Fd-3m", "share_of_atoms": 0.292, "formation_energy_eV_per_atom": -0.552, "structure_is_from": "the Materials Project"}], "energy_above_that_mixture_meV_per_atom": -32}, "measured": ["Measured at 298 K, in space group P4/nmm: a = 3.680 Å and c = 5.031 Å (Lai et al., Journal of the American Chemical Society, 2015; COD 4124261). The relaxed volume is 7.8% larger. The relaxed crystal is less symmetric than the measured one: its cell's shape differs by strains of up to 3.2%.", "Measurements find no magnetic order, at 10 K, by neutron diffraction, on a powder, for the crystal whose published structure has space group P4/nmm (quoted by Vivanco and Rodriguez, arXiv:1603.02334, 2016).", "The measured Debye temperature is 257 K, from the low-temperature heat capacity, on a single crystal, for the crystal whose published structure has space group P4/nmm (Borg et al., arXiv:1512.01245, 2015).", "The measured superconducting critical temperature is 4.6 K, by electrical resistivity, on a single crystal, for the crystal whose published structure has space group P4/nmm (Wang et al., arXiv:2009.06623, 2020).", "The measured Sommerfeld coefficient is 3.8 mJ/K² per mole of formula units, from 0.4 to 15 K, from the heat capacity, on crystals, for the crystal whose published structure has space group P4/nmm (Xing et al., arXiv:1512.04074, 2015).", "Another published value of the Sommerfeld coefficient is 5.1 mJ/K² per mole of formula units, at a low temperature, from the heat capacity, on a single crystal, for the crystal whose published structure has space group P4/nmm (Borg et al., arXiv:1512.01245, 2015).", "The measured isomer shift of its Fe atoms is 0.37 mm/s, against α-iron, at 293 K, by Mössbauer spectroscopy, on a filtered precipitate, for the crystal whose published structure has space group P4/nmm (Schröder et al., Minerals, 2020).", "Measured on FeS (phase not stated): band gap 0.1 eV.", "Measured on FeS (P-62c): band gap 0.1 eV (p-type).", "Measured on FeS (NiAs type, P63/mmc): cohesive energy 4.14 eV per atom.", "Measured on FeS (phase not stated): cohesive energy 4.1 eV per atom (heats of formation).", "Measured on FeS (phase not stated): density 4.8 g/cm³ (298 K).", "Measured on FeS (troilite, P-62c): density 4.8 g/cm³.", "Measured on FeS (troilite, P-62c): density 4.7 g/cm³.", "Measured on FeS (troilite, P-62c): formation enthalpy -100 kJ/mol (298.15 K).", "Measured on FeS (α, P-62c): formation enthalpy -95.06 kJ/mol (298.15 K).", "Measured on FeS (pyrrhotite-α): formation enthalpy -100 kJ/mol (298 K).", "Measured on FeS (P-62c): volume 15.09 Å³/atom (diffraction).", "Measured on FeS (P-62c): volume 15.11 Å³/atom (diffraction).", "Measured on FeS (P-62c): volume 15.10 Å³/atom (diffraction)."], "notes_on_the_results": {"notes": ["The crystal's relaxation moved far from the starting structure.", "The crystal's relaxation began in space group Cmce with 8 atoms in the primitive cell, and ended within 0.03 Å of the higher symmetry of space group Cmme.", "Through its 4 S, Fe shares edges with 4 Fe, and corners with 4 Fe (Fe–S–Fe 113°).", "The strongest bonds, judged by their lengths, form layers, and the shortest contact between those is S–S at 3.65 Å.", "The formation energy is relative to ferromagnetic bcc Fe and orthorhombic S₈.", "Another structure of this formula, a measured one (COD 4124261) in space group P4/nmm, is level with the crystal, and has nearly the same volume."]}, "run_times": {"relaxation_and_ground_state": ["The learned potential PET-OMat, first guess at the structure, which DFT may not use (8 atoms): 12 s on 4 vCPUs (AMD EPYC).", "r²SCAN+rVV10 single point, 15 runs (8 atoms): from 6 s (384 k-points, light settings) to 33 s (384 k-points, spin-polarised, light settings) on 4 vCPUs (AMD EPYC), summing to 3.2 min.", "r²SCAN+rVV10 single point, 23 runs (light settings): from 6 s (16 atoms, 196 k-points, spin-polarised) to 13 s (16 atoms, 200 k-points, spin-polarised) on 16 vCPUs (AMD EPYC), summing to 3.4 min.", "r²SCAN+rVV10 relaxation, 20 runs: from 8 s (16 atoms, 64 k-points, spin-polarised, 2 steps) to 31 s (16 atoms, 144 k-points, spin-polarised, 9 steps) on 16 vCPUs (AMD EPYC), summing to 5.5 min.", "r²SCAN+rVV10 single point with band energies, 3 runs (8 atoms, 245 k-points, spin-polarised): from 5 s (bands at 15 k-points) to 11 s (bands at 142 k-points) on 16 vCPUs (AMD EPYC), summing to 24 s.", "Together these used 2.7 vCPU-hours."]}}